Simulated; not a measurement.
{"formula": "ZnMoO4", "space_group": "C2/c", "property": "spin–orbit splittings at the band edges", "method": {"name": "r²SCAN with spin–orbit coupling", "program": "dft", "known_error": "In our tests on 11 semiconductors with no atom heavier than tellurium, r²SCAN's split-off energies were typically 5% under the measured ones (in Carrier and Wei, arXiv:cond-mat/0403409), while its gaps are usually too narrow, and its spin splittings have had only one test against measurement (Sakano et al., arXiv:1205.3005)."}, "notes": ["The bands, and so the gap, were made self-consistent with spin–orbit coupling, with no atom moved.", "The crystal has an inversion, which with time reversal keeps every level twofold, so no band's spins are split.", "Coordinates of k are in the reciprocal axes of the conventional cell.", "The remaining notes are on the crystal's structure and ground state.", "The gap in r²SCAN+rVV10 is typically 20 to 30% too narrow, by our tests."], "caution": "The crystal's structure or ground state is in some doubt; see the notes after the results.", "structure": {"cell": {"a": 6.372, "b": 12.316, "c": 4.742, "beta": 131.13}, "sites": [["Zn", "4e", 0, 0.1084, 0.25], ["Mo", "4e", 0, 0.5959, 0.25], ["O", "8f", 0.2309, 0.4558, 0.2437], ["O", "8f", 0.2248, 0.3205, 0.7548]], "relaxed_in": "r²SCAN+rVV10", "starting_structure": "a calculated one from the Alexandria database"}, "values": {"r²SCAN_gap_without_the_coupling_eV": 2.97, "r²SCAN_gap_with_the_coupling_eV": 2.97, "valence_top_at": "near k = (0.57, 0.99, −0.38)", "conduction_bottom_at": "Γ", "valence_spin_splitting_meV": 0, "valence_spin_splitting_coefficient_α_eV_Å": 0, "conduction_spin_splitting_meV": 0, "conduction_spin_splitting_coefficient_α_eV_Å": 0}, "measured": ["Measured on ZnMoO4 (wolframite, P2/c): band gap 3.22 eV.", "Measured on ZnMoO4 (P2/c): optical gap 3.17 eV (at an unstated temperature, by optical absorption, on a powder of microcrystals)."], "ground_state": {"method": "r²SCAN+rVV10", "program": "dft", "energy_above_hull_meV_per_atom": 49, "magnetic_order": "none"}, "notes_on_the_results": {"notes": ["Without the coupling, neither edge is a threefold level that lies clear of the other bands, so no split-off energy is given.", "The remaining notes are on the crystal's structure and ground state.", "The crystal lies 49 meV per atom above another structure of this formula, one from the Materials Project in space group P2/c.", "Another structure of this formula, a measured one (COD 1528282) in space group P-1, lies 12 meV per atom below the crystal."]}, "run_times": {"this_property": ["r²SCAN single point, 2 runs (12 atoms): 7 s (75 k-points) and 13 s (252 k-points) on 4 vCPUs (AMD EPYC).", "r²SCAN single point with band energies (12 atoms, 75 k-points, bands at 142 k-points): 6 s on 16 vCPUs (AMD EPYC).", "r²SCAN single point with band energies, 2 runs (12 atoms, 75 k-points): 7 s (bands at 15 k-points) and 8 s (bands at 20 k-points) on 4 vCPUs (AMD EPYC).", "r²SCAN+SOC single point with band energies (12 atoms, 75 k-points, with a search for the band edges over many further k-points): 14 s on 16 vCPUs (AMD EPYC).", "Together these used 7.7 vCPU-minutes."]}}